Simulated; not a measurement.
{"formula": "Pd4CuZn8", "space_group": "Pmm2", "property": "Bader charges", "method": {"name": "r²SCAN, with Bader's analysis of the density", "program": "our DFT code", "known_error": "In our tests on over 100 crystals, our DFT code's and VASP's mean charges of an element differed by 0.01 e in the median, and by about 0.3 e at most, in perchlorates, where our DFT code's match a calculation with all the electrons."}, "notes": ["Sites are numbered by element in the order of the structure's list, and are given only where an element's atoms differ by 0.05 e or more.", "A Bader charge is not an oxidation state: in a salt it's usually smaller, and in an alloy it also counts how the atoms share the space.", "Our own script averages the atoms' charges, and gives any maximum of the density on a bond between two like atoms of a non-metal or metalloid to those atoms.", "Electrons between the atoms, as in an electride, count as an atom's unless the density has a maximum there."], "values": {"mean_charges_e": {"Pd": -0.56, "Cu": -0.07, "Zn": 0.29}, "charges_of_unlike_sites_e": {"Pd1": -0.64, "Pd2": -0.55, "Pd3": -0.6, "Pd4": -0.43, "Zn1": 0.24, "Zn2": 0.3, "Zn3": 0.33, "Zn4": 0.17, "Zn5": 0.36, "Zn6": 0.21, "Zn7": 0.4, "Zn8": 0.28}, "mean_basin_volumes_Å3": {"Pd": 17.4, "Cu": 12.7, "Zn": 12.9}}, "structure": {"cell": {"a": 2.78, "b": 4.277, "c": 15.582}, "sites": [["Pd", "1a", 0, 0, 0], ["Pd", "1b", 0, 0.5, 0.1817], ["Pd", "1c", 0.5, 0, 0.4301], ["Pd", "1d", 0.5, 0.5, 0.6417], ["Cu", "1a", 0, 0, 0.7264], ["Zn", "1a", 0, 0, 0.2851], ["Zn", "1a", 0, 0, 0.5762], ["Zn", "1b", 0, 0.5, 0.4865], ["Zn", "1b", 0, 0.5, 0.7944], ["Zn", "1c", 0.5, 0, 0.1396], ["Zn", "1c", 0.5, 0, 0.8621], ["Zn", "1d", 0.5, 0.5, 0.0223], ["Zn", "1d", 0.5, 0.5, 0.3306]], "relaxed_in": "r²SCAN", "starting_structure": "a calculated one from the Alexandria database"}, "ground_state": {"method": "r²SCAN", "program": "our DFT code", "energy_above_hull_meV_per_atom": 88, "magnetic_order": "none"}, "run_times": {"this_property": ["Our DFT code, r²SCAN single point with Bader charges (13 atoms, 540 k-points): 60 s on 16 vCPUs (Intel Xeon)."]}}